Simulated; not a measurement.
{"formula": "HoPO4", "space_group": "I4_1/amd", "property": "dielectric response", "method": {"name": "r²SCAN perturbation theory, at 0 K", "program": "our DFT code", "known_error": "In our tests against measurements, in r²SCAN, electronic permittivities of main-group and closed-shell compounds were typically 4% too high (65 crystals), and static ones under 20 were 4% off (85, mostly measured at room temperature); in oxides with 4f in the core, three electronic ones were within 7% and four static ones under 30 were 1 to 22% off."}, "notes": ["The indices and the reflectance, at normal incidence, hold well below the gap and above the vibrations, and the polarisability is by Clausius and Mossotti's relation. A single permittivity is a mean over directions, and the single index and the reflectance follow from the mean electronic permittivity. The principal indices are listed lowest first, and the birefringence is their spread.", "Tensors have x along a and y in the plane of a and b, and a Born tensor is that of the atom at its site's listed position, with a row for each direction of the field.", "The listed frequencies are harmonic, at Γ and transverse, with each degenerate set given once. Stability away from Γ wasn't calculated.", "The remaining notes are on the crystal's structure and ground state.", "Ho is calculated as trivalent, with its 4f electrons held in the core, so their moment and levels are left out. Its PAW file is pslibrary's, regenerated with an added f projector that was set by agreement with VASP.", "The gap in r²SCAN is usually too narrow, but the 4f levels that are left out, above all Pr's and Tb's, can really lie inside a wide gap, and make the real one narrower still."], "caution": "The crystal's structure or ground state is in some doubt; see the notes after the results.", "structure": {"origin_choice": 2, "cell": {"a": 6.862, "c": 5.993}, "sites": [["Ho", "4a", 0, 0.75, 0.125], ["P", "4b", 0, 0.25, 0.375], ["O", "16h", 0, 0.0746, 0.2146]], "relaxed_in": "r²SCAN", "starting_structure": "a measured one from the Crystallography Open Database"}, "values": {"static_permittivity": 8.45, "electronic_permittivity": 3.12, "ionic_permittivity": 5.32, "refractive_index": 1.77, "principal_refractive_indices": [1.735, 1.735, 1.832], "birefringence": 0.097, "reflectance_below_the_gap": 0.077, "electronic_polarisability_Å3_per_formula_unit": 6.98, "static_permittivity_tensor": [[8.07, 0, 0], [0, 8.07, 0], [0, 0, 9.2]], "electronic_permittivity_tensor": [[3.01, 0, 0], [0, 3.01, 0], [0, 0, 3.35]], "born_charges_e": [{"site": "Ho", "mean": 3.93, "tensor": [[3.81, 0, 0], [0, 3.81, 0], [0, 0, 4.16]]}, {"site": "P", "mean": 3.73, "tensor": [[3.4, 0, 0], [0, 3.4, 0], [0, 0, 4.39]]}, {"site": "O", "mean": -1.91, "tensor": [[-1.05, 0, 0], [0, -2.56, -0.54], [0, -0.49, -2.14]]}], "infrared_active_frequencies_cm-1": [201, 269, 338, 514, 630, 991, 1061], "permittivity_that_each_adds": [2.54, 1.56, 0.16, 0.16, 0.14, 0.52, 0.25], "other_optical_frequencies_cm-1": [118, 133, 143, 186, 235, 299, 308, 327, 416, 485, 557, 574, 654, 986, 1000, 1021, 1062], "highest_polar_longitudinal_frequency_cm-1": 1189}, "measured": ["The measured highest Raman-active phonon that isn't an LO mode is 1057 cm⁻¹, the highest Raman-active mode, at room temperature, by Raman scattering (quoted by Barros de Oliveira, thesis, 2012).", "A measured frequency includes anharmonicity, which a harmonic one leaves out, and a mode that the measurement doesn't see can lie higher.", "Measured: highest zone-centre phonon 1055 cm⁻¹ (295 K, micro-Raman)."], "ground_state": {"method": "r²SCAN", "program": "our DFT code", "energy_above_hull_meV_per_atom": 0, "magnetic_order_without_4f_moments": "none"}, "notes_on_the_results": {"notes": ["Of the 5.32 that the ions add to the mean permittivity, 2.54 comes from the vibration at 201 cm⁻¹ (kinetic energy 49% O, 35% Ho and 17% P), 1.56 from that at 269 cm⁻¹ (54% O, 35% Ho and 10% P) and 0.52 from that at 991 cm⁻¹ (59% O and 41% P). The polar vibrations' mean frequency, weighted by what each adds and taken over inverse squares, is 247 cm⁻¹.", "The lowest optical vibration's kinetic energy is 100% O, and the highest one's 60% O and 40% P.", "The structure's symmetry forbids piezoelectricity.", "The remaining notes are on the crystal's structure and ground state.", "Learned potentials relaxed some other structures of this formula and put them higher, and DFT didn't calculate them, so one may still be lower."]}, "run_times": {"this_property": ["Our DFT code, r²SCAN DFPT Γ-point phonons, permittivity and Born charges with their ground state (12 atoms, 4×4×4 k-mesh): 43 s on 16 vCPUs (AMD EPYC)."]}}